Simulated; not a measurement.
{"subject": "Diffusion of one Ga adatom on monolayer h-BN", "series": ["Adatoms on monolayer h-BN, in which the adatom changes", "Ga adatoms on free-standing monolayers, in which the monolayer changes"], "substrate": "The cell has B₂₅N₂₅ and one adatom, in 12.50 × 12.50 Å at 60°, and is 15.5 Å high. The sheet is free-standing, with no atom held, and its unstrained r²SCAN+rVV10 lattice constant is 2.499 Å. The clean slab was relaxed in each semilocal method, also from one random shake, which found nothing lower by over 0.02 eV.", "method": {"r²SCAN+rVV10": "Plane-wave PAW in the DFT code, with a cutoff of 510 eV (the middle of a smooth one), 2 × 2 k-points centred on Γ, Gaussian smearing of 0.01 eV extrapolated to zero, and a dipole correction. Spin is collinear, with a free moment. Each site and saddle is converged to 0.03 eV/Å on DFT's own forces, and each saddle's DFT curvature along its path is negative or nearly zero, unless a doubt says otherwise. Forces had an SCF tolerance of 1e-6 eV an atom, which is looser than the default. Each energy had the default, and the program's search for lower electronic states.", "rev-vdW-DF2": "Converged in the same way at its own lattice constant (+0.4%), with a cutoff of 510 eV. Its points began at r²SCAN+rVV10's, and it had no search of its own for other sites or paths.", "PBEsol": "Converged in the same way at its own lattice constant (+0.2%), with a cutoff of 510 eV. Its points began at r²SCAN+rVV10's, and it had no search of its own for other sites or paths.", "HSE06+D3(BJ)": "Single points on r²SCAN+rVV10's structures, at 510 eV, with the search for lower electronic states. D3 has its published weights, under which its coefficients can jump along a path, so the barriers are HSE06's without it. Only each route's highest saddle was repeated.", "search": "The learned potential PET-MAD-S v1.6.0 and then PET-OMAD-S v1.0.0, corrected to this case's 73 r²SCAN+rVV10 points, proposed the structures. From 6 unlike places it found 2 sites and traced 2 paths between sites. Exchange with the surface's atoms isn't covered. Every energy here is DFT's, but which sites a saddle joins, and the stability of each point in other directions, rest on that corrected potential.", "left_out": "The energies have no zero-point or thermal part, and no spin–orbit coupling. The cell is neutral, and the surface has no defects but those named."}, "known_errors": ["Against 87 measured barriers on flat faces, mostly of metals, r²SCAN+rVV10's median error is 26% (0.08 eV), more often too high than too low, which misses our mark of 20%. Between cases that share an adatom or a substrate and differ by over 0.1 eV, it has the right order in 169 of 186 pairs, with a mean error of 47% of the mean difference. The measurements have errors too, and those of different laboratories sometimes differ severalfold. Only 9 of them aren't on metals (Ge(001), Si(001), TiO2(110), graphene), and there the median error is 31% (0.09 eV), or 26% in PBEsol.", "Against 26 measured adsorption energies of metal atoms, nearly all on metals, r²SCAN+rVV10's median error is 26% (0.53 eV; always guessing the measured median gives 15%), and it binds too strongly in 21. That misses our mark of 10%.", "A harder search from other starts, begun on another potential, was made for 10 random cases of this sort. It changed 1 of 8 barriers by over 0.03 eV (+0.03 eV), and 1 more had a value in only one of the searches. Rearranged structures are only met by chance, and it met one over 0.1 eV below the usual search's lowest in none of those cases. In one its lowest site was 0.4 eV (15%) higher.", "In 5 random cases on sheets, a wider cell changed barriers by a mean of 0.01 eV (2% of their mean size) and at most 0.02 eV, and adsorption energies by a mean of 0.03 eV (1% of their mean size) and at most 0.08 eV. In 1 case the larger cell gave no barrier."], "meanings": "An adsorption energy is from the clean slab and the free atom, and is negative where the atom binds. A barrier for hopping is the highest saddle on the lowest route that was found from the adatom's lowest site to a copy of it, less that site's energy. A structure counts as rearranged, and not as a site, if an atom of the slab has left its place, or if the adatom lies over 2 Å below where it would touch the slab from above (by covalent radii).", "doubts": ["Some of these results are doubtful; see the notes after them."], "energies_eV": {"barrier for hopping, in the easiest direction": {"r²SCAN+rVV10": 0.02, "rev-vdW-DF2": 0.02, "PBEsol": 0.029, "HSE06": 0.013}, "adsorption energy": {"r²SCAN+rVV10": -0.323, "rev-vdW-DF2": -0.312, "PBEsol": -0.308, "HSE06+D3(BJ)": -0.399}}, "agreement_between_methods": ["The barrier for hopping spans 0.016 eV among these 4 methods, or 78% of their mean size.", "The adsorption energy spans 0.091 eV among these 4 methods, or 27% of their mean size.", "They agree on the sign of each energy that more than one of them gives."], "rates_per_second": {"about": "At 25, 100, 250 and 400 °C, for crossing one copy of that saddle from the site that its barrier counts from, by transition-state theory with no tunnelling or recrossing. Every method takes r²SCAN+rVV10's prefactors, which treat the adatom alone, on a held slab, as a quantum harmonic oscillator. The prefactors haven't been checked against measurements, and an error of 0.1 eV in a barrier changes a rate 49-fold at 25 °C and 5.6-fold at 400 °C.", "hopping, in the easiest direction": {"prefactor": "7.6e11, 7.6e11, 7.6e11, 7.6e11 (from vibrations of 0.8, 1.1 and 1.9 THz at the site, and 1.2 and 1.7 THz across the saddle)", "note": "The barrier is under 3 kT from 25 °C in r²SCAN+rVV10, rev-vdW-DF2, PBEsol and HSE06. The motion is then no longer by separate hops, and the rate is only a scale.", "r²SCAN+rVV10": "3.5e11, 4.1e11, 4.9e11, 5.4e11", "rev-vdW-DF2": "3.5e11, 4.1e11, 4.9e11, 5.4e11", "PBEsol": "2.5e11, 3.1e11, 4.0e11, 4.6e11", "HSE06": "4.6e11, 5.1e11, 5.7e11, 6.1e11", "fastest_over_slowest": "1.9, 1.6, 1.4, 1.3"}}, "routes_in_r²SCAN+rVV10": {"barrier for hopping, in the easiest direction": "Routes of this height span the whole plane. On the corrected potential one of them has 3 moves, of 0.6, 1.0 and 1.0 Å, and advances by (2.5, 0.0) Å."}, "sites_and_saddles_in_r²SCAN+rVV10": {"lowest site": {"place": "0.4 Å from the site above N", "nearest_neighbours_A": "1 N at 2.72, 2 B at 3.03, 1 B at 3.30", "height_over_the_clean_slab's_outermost_atom_A": 2.78, "most_displaced_atom_of_the_slab": "N, by 0.08 Å", "adatom's_Bader_charge_e": 0.06, "adatom's_Hirshfeld_moment_muB": 0.77, "cell's_moment_muB": 1.0, "highest_filled_and_lowest_empty_level_at_the_sampled_k_points_from_the_vacuum_eV": {"r²SCAN+rVV10": [-3.1, -2.43], "HSE06+D3(BJ)": [-3.23, -2.12]}, "atoms_around_the_adatom_A": "Ga 0.00 0.00 0.00; N 0.33 -0.19 -2.69; B 0.33 1.26 -2.73; B -0.93 -0.92 -2.73; B 1.59 -0.92 -2.74; N -2.17 -0.19 -2.76; N -0.92 1.98 -2.76; B -2.17 1.25 -2.76; N 1.58 1.98 -2.80; N -0.92 -2.36 -2.80; N 2.83 -0.19 -2.76; N 1.58 -2.35 -2.76; B 2.83 1.26 -2.78; B 0.33 -3.08 -2.78"}, "saddle of the hop": {"energy_over_the_lowest_site_eV": 0.02, "place": "0.6 Å from a bond's middle", "nearest_neighbours_A": "1 N at 2.91, 1 B at 2.91, 1 N at 3.14, 1 B at 3.25, 1 B at 3.45", "height_over_the_clean_slab's_outermost_atom_A": 2.8, "most_displaced_atom_of_the_slab": "N, by 0.07 Å", "adatom's_Bader_charge_e": 0.05, "adatom's_Hirshfeld_moment_muB": 0.79, "cell's_moment_muB": 1.0, "highest_filled_and_lowest_empty_level_at_the_sampled_k_points_from_the_vacuum_eV": {"r²SCAN+rVV10": [-3.08, -2.29], "HSE06+D3(BJ)": [-3.21, -1.99]}, "adatom's_rough_share_of_the_motion_along_the_path": 0.95, "atoms_around_the_adatom_A": "Ga 0.00 0.00 0.00; N 0.41 0.91 -2.73; B -0.85 0.19 -2.78; N -0.84 -1.25 -2.75; B 1.67 0.18 -2.78; B 0.42 -1.98 -2.80; N 1.66 -1.26 -2.84; B 0.41 2.36 -2.77; N -2.09 0.91 -2.86; B -2.09 -1.98 -2.77; N 2.91 0.91 -2.80"}}, "clean_surface": {"band_edges_on_a_Γ_centred_3x3_mesh_from_the_vacuum_eV": {"r²SCAN+rVV10": [-6.04, -0.84], "HSE06+D3(BJ)": [-6.57, -0.9]}, "the_same_at_the_k_points_of_the_adatom's_runs,_which_can_miss_the_edges": {"r²SCAN+rVV10": [-6.23, -0.84], "HSE06+D3(BJ)": [-6.77, -0.9]}}, "free_atom": {"moment_muB": {"r²SCAN+rVV10": 1.0, "rev-vdW-DF2": 1.0, "PBEsol": 1.0, "HSE06+D3(BJ)": 1.0}}, "notes_on_the_results": {"doubts": ["The search in r²SCAN+rVV10 ended with a site or path that DFT hadn't converged and that might change a barrier."]}, "run_times": ["r²SCAN+rVV10 scan of a sheet's lattice constant in the DFT code (2 atoms): 7 s on 8 vCPUs (AMD EPYC).", "r²SCAN+rVV10 relaxation of a clean slab (50 atoms): 38 s on 16 vCPUs (AMD EPYC).", "search for sites and paths on the learned potential PET-MAD-S v1.6.0 (51 atoms): 59 s on 8 vCPUs (AMD EPYC).", "r²SCAN+rVV10 single points that steer the search in the DFT code, 6 runs (51 atoms): 12 to 34 s each on one H100.", "search for sites and paths on the learned potential PET-OMAD-S v1.0.0, corrected to the DFT points so far, 6 runs (51 atoms): 49 to 396 s each on 8 vCPUs (AMD EPYC, Intel Xeon).", "r²SCAN+rVV10 points that settle a minimum, and its search for lower states, in the DFT code, 3 runs (51 atoms): 40 to 118 s each on one H100.", "r²SCAN+rVV10 points that settle a saddle, and its search for lower states, in the DFT code, 4 runs (51 atoms): 52 to 115 s each on one H100.", "r²SCAN+rVV10 single point of a clean slab, with the search for lower states, in the DFT code (50 atoms): 35 s on 16 vCPUs (AMD EPYC).", "r²SCAN+rVV10 states of a free atom in the DFT code (1 atoms): 92 s on 8 vCPUs (AMD EPYC).", "r²SCAN+rVV10 single point of a clean slab, for its band edges, in the DFT code (50 atoms): 6 s on one H200.", "r²SCAN+rVV10 single points for the adatom's vibrations in the DFT code, 2 runs (51 atoms): 18 to 20 s each on one H100.", "rev-vdW-DF2 scan of a sheet's lattice constant in the DFT code (2 atoms): 8 s on 8 vCPUs (AMD EPYC).", "rev-vdW-DF2 relaxation of a clean slab, 2 runs (50 atoms): 7 to 60 s each on 16 vCPUs (AMD EPYC).", "rev-vdW-DF2 single point of a clean slab, with the search for lower states, in the DFT code (50 atoms): 23 s on 16 vCPUs (AMD EPYC).", "rev-vdW-DF2 states of a free atom in the DFT code (1 atoms): 200 s on 8 vCPUs (AMD EPYC).", "rev-vdW-DF2 points that settle a minimum, and its search for lower states, in the DFT code (51 atoms): 69 s on one H100.", "rev-vdW-DF2 points that settle a saddle, and its search for lower states, in the DFT code, 2 runs (51 atoms): 86 to 97 s each on one H100.", "PBEsol scan of a sheet's lattice constant in the DFT code (2 atoms): 7 s on 8 vCPUs (AMD EPYC).", "PBEsol relaxation of a clean slab, 2 runs (50 atoms): 7 to 28 s each on 16 vCPUs (AMD EPYC).", "PBEsol single point of a clean slab, with the search for lower states, in the DFT code (50 atoms): 20 s on 16 vCPUs (AMD EPYC).", "PBEsol states of a free atom in the DFT code (1 atoms): 43 s on 8 vCPUs (AMD EPYC).", "PBEsol points that settle a minimum, and its search for lower states, in the DFT code (51 atoms): 45 s on one H100.", "PBEsol points that settle a saddle, and its search for lower states, in the DFT code, 2 runs (51 atoms): 65 to 80 s each on one H100.", "HSE06+D3(BJ) single point of a clean slab, with the search for lower states, in the DFT code (50 atoms): 27 s on one H200.", "HSE06+D3(BJ) states of a free atom in the DFT code (1 atoms): 113 s on 8 vCPUs (AMD EPYC).", "HSE06+D3(BJ) single point of a clean slab, for its band edges, in the DFT code (50 atoms): 14 s on one H200.", "HSE06+D3(BJ) single points, with the search for lower states, in the DFT code (51 atoms): 36 s on one H100."]}